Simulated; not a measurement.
{"material": "Fm-3m Co(100) on I4/mcm Fe₂B(001)", "family": "joints between two conductors", "design": {"substrate": "Fe2B", "film": "Co Fm-3m", "fit": 1}, "method": "One abrupt interface between two stoichiometric slabs in vacuum, at 0 K, with the film strained to the substrate. Indices are on the axes of each space group's standard setting. Each crystal was relaxed beforehand in r²SCAN+rVV10 in VASP. The learned potential PET-MAD ranked its faces and endings, and with D3 chose the arrangement, and but for magnetic metals and some other magnets set the film's thinning and inner displacements and each slab's far face, which DFT holds as they are. r²SCAN+rVV10 in our DFT code (PAW, 480 eV, dipole correction) relaxed up to 6 Å on each side of the interface, and the same atoms of each slab alone, for up to three pairs of endings. The values are those of the pair with the highest work of separation less the cost of its two cuts, which is the potential's less what the bare slabs gain in DFT.", "check_against_measurements": {"summary": "The works were compared with published values for 30 pairs. The 6 pairs of solid elements, whose values rest on estimated surface energies, were 0.27 J/m² off (root mean square), but the 24 of a metal on a carbide, nitride or boride, mostly measured as liquid drops and then raised by 28% (the median by which the solid metals' calculated surface energies exceed their liquids' measured surface tensions), were 1.3 J/m² too high on average, and their differences hardly beat predicting none (1.15 against 1.26 J/m²). The work functions of 41 faces, nearly all of elements, were 0.31 eV off, and 0.11 eV too low on average. Works between other compounds, and the distance, are unchecked. About a fifth of the library was added after this comparison: most of its magnets, ordered alloys and semimetals, every crystal of over 24 atoms, and those with Pr, Nd or a noble gas.", "properties": {"work of separation": {"bar": "missed, with an error in a change of 1.18 J/m², against a bar of 0.45 and 1.44 for predicting no change", "least_change_taken_as_resolved": "1.45 J/m²"}, "contact potential": {"bar": "missed, with an error in a change of 0.41 eV, against a bar of 0.30 and 0.82 for predicting no change", "least_change_taken_as_resolved": "0.45 eV"}}}, "warnings": ["Nothing tests how far the two crystals would react in time, or whether this interface could be grown. Other faces, endings or oxygen contents can give very different values."], "substrate": {"formula": "Fe2B", "space_group": "I4/mcm", "lattice_lengths_A": [5.081, 5.081, 4.226], "face": "(001)", "cells_in_the_ending": 1, "outer_planes_before_relaxing": "B₂, Fe₄ at 1.1 Å, B₂ at 2.1 Å", "on_the_relaxed_bare_face": "each element's outermost atom lies at a depth of 0.0 Å for B and 0.7 Å for Fe", "bare_work_function_eV": 5.46}, "film": {"formula": "Co", "space_group": "Fm-3m", "lattice_lengths_A": [3.502, 3.502, 3.502], "face": "(100)", "cells_in_the_ending": 1, "outer_planes_before_relaxing": "Co, Co at 1.8 Å", "note": "The lattice lengths are the unstrained crystal's, and the bare levels the strained film's.", "bare_work_function_eV": 4.36}, "fit": "4 cells of Co(100) on 1 of Fe₂B(001), with [01-1] along [010], in 25.8 Å² and 64 atoms; the film is strained by +2.6% and +2.6% in the plane and −2.8% along its normal", "values": {"work_of_separation_J_per_m2": 5.48, "shortest_distance_across_A": 2.11, "contact_potential_eV": -1.11}, "standard_errors": {}, "definitions": {"work_of_separation_J_per_m2": "The energy to part the interface into two relaxed slabs, with the film still strained.", "shortest_distance_across_A": "The shortest distance between an atom of the substrate and one of the film.", "contact_potential_eV": "The film's work function less the substrate's, on the bare faces that join."}, "search": ["the learned potential PET-MAD, with D3's dispersion, relaxed 30 placings of 3 pairs of endings, and has a work of separation of 6.68 J/m² for this one", "Fe₂B ends, before relaxing and in one cell of its face, in B₂, Fe₄ at 1.1 Å, B₂ at 2.1 Å", "the potential has no spin, and was given Cr in place of Fe and Ni in place of Co", "in the search, ferromagnetic Fe₂B kept its bulk's structure throughout", "in the search, ferromagnetic Co kept its bulk's structure throughout"], "other_endings": ["in the same DFT with Fe₂B ending in Fe₄, B₂ at 1.1 Å, Fe₄ at 2.1 Å, which ranks 0.95 J/m² behind: contact potential −0.40 eV and work of separation 5.32 J/m², with a bare work function of 4.76 eV for Fe₂B and Co–Fe nearest across (its joined cell's furthest atom, of Fe, moved 0.17 Å)", "in the same DFT with Fe₂B ending in B, Fe₄ at 1.1 Å, B₂ at 2.1 Å (the cut goes through a plane of B₂, and leaves it partly filled, with B), which ranks 1.01 J/m² behind: contact potential −0.92 eV and work of separation 4.86 J/m², with a bare work function of 5.28 eV for Fe₂B and Co–B nearest across (its joined cell's furthest atom, of Co, moved 0.48 Å)"], "bonding": "shortest distance across 2.11 Å (Co–B, the film's atom first); contacts within 1.17 times their covalent radii and 0.7 Å of both atoms' shortest: Co–B 31.0 per nm² at 2.11 Å, Co–Fe 46.5 per nm² at 2.35–2.72 Å", "structure": {"cell_A": [[5.081, 0.0, 0.0], [0.0, 5.081, 0.0], [0.0, 0.0, 36.0]], "symbols": "Fe Fe Fe Fe B B Fe Fe Fe Fe B B Fe Fe Fe Fe B B Fe Fe Fe Fe B B Fe Fe Fe Fe B B Fe Fe Fe Fe B B Co Co Co Co Co Co Co Co Co Co Co Co Co Co Co Co Co Co Co Co Co Co Co Co Co Co Co Co", "substrate_atoms": 36, "positions_from_the_learned_potential_A": [[1.69, 0.85, 6.5], [3.39, 4.23, 6.5], [4.23, 1.69, 6.5], [0.85, 3.39, 6.5], [0.0, 0.0, 7.56], [2.54, 2.54, 7.56], [4.23, 3.39, 8.62], [0.85, 1.69, 8.62], [1.69, 4.23, 8.62], [3.39, 0.85, 8.62], [2.54, 2.54, 9.67], [0.0, 0.0, 9.67], [1.69, 0.85, 10.73], [3.39, 4.23, 10.73], [4.23, 1.69, 10.73], [0.85, 3.39, 10.73], [0.0, 5.08, 11.79], [2.54, 2.54, 11.79], [4.23, 3.39, 12.84], [0.85, 1.69, 12.84], [1.69, 4.23, 12.84], [3.39, 0.85, 12.84], [2.54, 2.54, 13.9], [0.0, 5.08, 13.9], [1.69, 0.85, 14.96], [3.39, 4.23, 14.96], [4.23, 1.69, 14.96], [0.85, 3.39, 14.96], [0.0, 5.08, 16.01], [2.54, 2.54, 16.01], [4.23, 3.39, 17.07], [0.85, 1.69, 17.07], [1.69, 4.23, 17.07], [3.39, 0.85, 17.07], [2.54, 2.54, 18.12], [0.0, 5.08, 18.12], [1.27, 1.27, 29.5], [2.54, 5.08, 27.8], [1.27, 1.27, 26.09], [2.54, 5.08, 24.39], [1.27, 1.27, 22.69], [2.54, 5.08, 20.99], [1.27, 1.27, 19.29], [3.81, 1.27, 29.5], [0.0, 5.08, 27.8], [3.81, 1.27, 26.09], [0.0, 5.08, 24.39], [3.81, 1.27, 22.69], [0.0, 5.08, 20.99], [3.81, 1.27, 19.29], [1.27, 3.81, 29.5], [2.54, 2.54, 27.8], [1.27, 3.81, 26.09], [2.54, 2.54, 24.39], [1.27, 3.81, 22.69], [2.54, 2.54, 20.99], [1.27, 3.81, 19.29], [3.81, 3.81, 29.5], [0.0, 2.54, 27.8], [3.81, 3.81, 26.09], [0.0, 2.54, 24.39], [3.81, 3.81, 22.69], [0.0, 2.54, 20.99], [3.81, 3.81, 19.29]], "relaxed_positions_A": [[1.69, 0.85, 6.5], [3.39, 4.23, 6.5], [4.23, 1.69, 6.5], [0.85, 3.39, 6.5], [0.0, 0.0, 7.56], [2.54, 2.54, 7.56], [4.23, 3.39, 8.62], [0.85, 1.69, 8.62], [1.69, 4.23, 8.62], [3.39, 0.85, 8.62], [2.54, 2.54, 9.67], [0.0, 0.0, 9.67], [1.69, 0.85, 10.73], [3.39, 4.23, 10.73], [4.23, 1.69, 10.73], [0.85, 3.39, 10.73], [0.0, 5.08, 11.79], [2.54, 2.54, 11.79], [4.23, 3.39, 12.84], [0.85, 1.69, 12.84], [1.69, 4.23, 12.84], [3.39, 0.85, 12.84], [2.54, 2.54, 13.9], [-0.0, 5.08, 13.9], [1.69, 0.85, 14.96], [3.39, 4.23, 14.96], [4.23, 1.69, 14.96], [0.85, 3.39, 14.96], [-0.0, 5.08, 16.03], [2.54, 2.54, 16.03], [4.25, 3.37, 17.07], [0.83, 1.71, 17.07], [1.71, 4.26, 17.07], [3.37, 0.83, 17.07], [2.54, 2.54, 18.13], [-0.0, 5.08, 18.14], [1.27, 1.27, 29.42], [2.54, 5.08, 27.72], [1.27, 1.27, 26.02], [2.54, 5.08, 24.32], [1.27, 1.27, 22.64], [2.54, 5.08, 21.04], [1.61, 0.93, 19.14], [3.81, 1.27, 29.42], [0.0, 5.08, 27.72], [3.81, 1.27, 26.02], [0.0, 5.08, 24.32], [3.81, 1.27, 22.64], [-0.0, 5.08, 20.88], [4.15, 1.61, 19.14], [1.27, 3.81, 29.42], [2.54, 2.54, 27.72], [1.27, 3.81, 26.02], [2.54, 2.54, 24.32], [1.27, 3.81, 22.64], [2.54, 2.54, 20.88], [0.93, 3.47, 19.14], [3.81, 3.81, 29.42], [0.0, 2.54, 27.72], [3.81, 3.81, 26.02], [0.0, 2.54, 24.32], [3.81, 3.81, 22.64], [0.0, 2.54, 21.04], [3.47, 4.15, 19.14]], "largest_force_eV_per_A": 0.053}, "run_times": ["structure search with the learned potential PET-MAD and D3 (64 atoms): 91 s on 16 vCPUs (AMD EPYC).", "r²SCAN+rVV10 relaxation of a slab in our DFT code, 7 runs (28 to 64 atoms): 55 to 650 s each on 16 vCPUs (AMD EPYC, Intel Xeon).", "r²SCAN+rVV10 single point of a slab in our DFT code, 7 runs (28 to 64 atoms): 61 to 374 s each on 16 vCPUs (AMD EPYC, Intel Xeon)."]}